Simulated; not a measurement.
{"formula": "FePS3", "space_group": "C2/m", "property": "the gap and the moments in a hybrid functional", "method": {"name": "a hybrid functional, starting from the crystal as relaxed in r²SCAN+rVV10", "program": "dft", "settings": {"hybrid": "B3LYP"}, "run_in": "B3LYP", "as_run": ["The DFT code calculated the crystal as relaxed in r²SCAN+rVV10, with no atom moved and in its magnetic order, in B3LYP, which has 20% exact exchange at every range, with parameters fitted to molecules."], "in_general": "Bands and any moments are made self-consistent in the hybrid from the ground state's magnetic order, with atoms held and without spin–orbit coupling. The less a crystal screens, the more exact exchange it needs. In our tests against 125 nonmagnetic solids' measured gaps, HSE06 was mostly nearer where PBE0 gave under 5 eV, which averaged 0.5 too wide. PBE0 was nearer above. Beyond 6.5 eV both fell short. The DFT code gives the levels and the moments, and our own scripts find the band edges among them."}, "notes": ["The DFT code calculated the crystal as relaxed in r²SCAN+rVV10, with no atom moved and in its magnetic order, in B3LYP, which has 20% exact exchange at every range, with parameters fitted to molecules."], "structure": {"cell": {"a": 5.864, "b": 10.304, "c": 6.692, "beta": 107.13}, "sites": [["Fe", "4g", 0, 0.1762, 0], ["P", "4i", 0.4473, 0, 0.8291], ["S", "4i", 0.2381, 0, 0.2394], ["S", "8j", 0.2467, 0.3336, 0.2481]], "relaxed_in": "r²SCAN+rVV10", "starting_structure": "a measured one from the Crystallography Open Database"}, "values": {"band_gap_by_B3LYP_in_eV": 2.76}, "notes_on_the_results": {"notes": ["Band gap (B3LYP): 2.76 eV, indirect. The least direct gap is 2.80 eV. That is in the zone of the magnetic cell, which is twice as large as the crystal's primitive cell and folds its bands. r²SCAN+rVV10's own gap is 0.59 eV, and direct.", "Moments in B3LYP: Fe 3.46 (3.43 before) μB, with a net moment of 0.00 μB per formula unit."]}, "run_times": {"this_calculation": ["B3LYP single point (20 atoms, 18 k-points, spin-polarised): 10 min on 16 vCPUs (Intel Xeon).", "B3LYP single point with band energies (20 atoms, 18 k-points, bands at 9 k-points, spin-polarised): 22 min on 16 vCPUs (Intel Xeon).", "Together these used 8.6 vCPU-hours."]}}